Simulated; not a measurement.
{"formula": "GeO2", "space_group": "P4_2/mnm", "property": "point defect", "of": {"defect": "interstitial Li"}, "method": {"name": "HSE06 supercell at one k-point, with the atoms held where r²SCAN left them after a search in PBEsol, and corrected for its size", "program": "VASP 6.6.1, with our DFT code for the band gap and the permittivities, and pydefect 0.10.1 for the correction", "known_error": "This sort of defect wasn't checked systematically, but donors' levels deeper than 0.1 eV were 0.3 eV from measured ones on average, and anion vacancies' 0.5 eV."}, "notes": ["Charges from +1 to −1 were calculated, in a supercell of 96 atoms whose images lie 10.5 Å apart. There, at one mean-value k-point, away from Γ, VASP relaxed eight defect structures with PBEsol, and then, with r²SCAN, the best at each charge that the defect held. A relaxation stops, often at its first step in the second functional, once it is predicted to gain under 4 meV more in the first or 8 meV in the second, and that gain is counted. One that runs out of steps may have up to 50 meV left. The size correction (after Kumagai and Oba) uses a static permittivity of 10.4 to 14.1 by axis.", "Only the nearest neighbours are listed, so longer bonds may be left out.", "The remaining notes are on the crystal's structure and ground state.", "The gap in r²SCAN is typically 20 to 30% too narrow, by our tests."], "caution": "Some of these results are doubtful; see the notes after them.", "structure": {"cell": {"a": 4.411, "c": 2.87}, "sites": [["Ge", "2a", 0, 0, 0], ["O", "4f", 0.306, 0.306, 0]], "relaxed_in": "r²SCAN", "starting_structure": "a calculated one from the Materials Project"}, "values": {"host_band_gap_eV": 3.73, "stable_charges": [1, 0], "transition_levels": [{"charges": "+1/0", "above_valence_band_eV": 3.71, "below_conduction_band_eV": 0.02, "kind": "shallow donor"}]}, "ground_state": {"method": "r²SCAN", "program": "our DFT code", "energy_above_hull_meV_per_atom": 0, "magnetic_order": "none"}, "notes_on_the_results": {"notes": ["VASP then ran HSE06 on two of the defect's structures and on the perfect cell, with the atoms held. Those are the states that were stable in r²SCAN or might become so, and the hybrid hasn't tested any other charge. The valence-band top is the perfect cell's highest level, moved by r²SCAN's step from its k-point to the true top, and the gap of 3.7 eV is HSE06's by our DFT code.", "As the Fermi level rises through the gap, the defect's charge goes from +1 to 0. (+1/0) is shallow: no deeper state of its electron was found, and a hydrogen-like model with a calculated band mass of 0.27 free-electron masses binds it by roughly 0.022 eV. No negative state was found to be stable in the gap.", "Counting from the valence-band top, the study from r²SCAN's energies, in the same gap, has (+1/0) shallow, about 0.022 eV from the conduction-band bottom by a hydrogen-like model.", "At a charge of +1, it has 6 O at 1.76 to 2.04 Å.", "In HSE06 some of the charge is in a band at a charge of 0, so that state is left out.", "These further numbers aren't settled. A state at a charge of 0 isn't counted, since some of the charge is in a band. If it is counted, then by HSE06's own states, at +1 and 0, (+1/0) lies 0.74 eV inside the conduction band. The energy of so spread an electron depends on the cell. At its one k-point, the perfect crystal's lowest empty level lies 1.05 eV above the conduction-band bottom, and the electron gains up to 0.15 eV by exchange with itself.", "A shallow level's depth isn't the hybrid's own, since the model takes its mass and permittivity from the study in r²SCAN. HSE06 often makes so wide a gap too narrow, by a few tenths of an eV or, in the widest, by over 2 eV, so levels may lie further from one edge or both than is given, and one just inside the true gap may be missed.", "The remaining notes are on the crystal's structure and ground state.", "The crystal's relaxation began in space group Pnnm with 6 atoms in the primitive cell, and ended within 0.03 Å of the higher symmetry of space group P4_2/mnm."]}, "run_times": {"this_property": ["Our DFT code, r²SCAN single point (6 atoms, 160 k-points): 4 s on 4 vCPUs (AMD EPYC).", "Our DFT code, HSE06 single point (6 atoms, 200 k-points): 8 s on 16 vCPUs (AMD EPYC).", "Our DFT code, r²SCAN single point with band energies (6 atoms, 490 k-points, bands at 4 k-points): 6 s on 4 vCPUs (AMD EPYC).", "Our DFT code, r²SCAN DFPT Γ-point phonons, permittivity and Born charges with their ground state (6 atoms, 250 k-points, further k-points of its own for the field's response): 23 s on 4 vCPUs (AMD EPYC).", "pydefect, finite-size charge corrections, 11 runs: 2 to 3 s each on 4 vCPUs (AMD EPYC), summing to 30 s.", "Its runs, timed or not, include those on the perfect crystal, and the semilocal search for the defect's structures."]}}